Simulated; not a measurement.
{"formula": "Co3FeN4", "space_group": "I-42m", "property": "band gap", "method": {"name": "HSE06, without phonons or spin–orbit coupling", "program": "dft", "known_error": "In our tests HSE06 and r²SCAN disagreed on which magnets are half-metals, as on Co₂MnSi and Co₂FeSi, and we have no test of one spin's gap against measurement."}, "notes": ["HSE06 exaggerates a metal's splitting of the spins, and can make a half-metal of one that really has no such gap, or no moments.", "The calculation keeps the crystal's symmetry, so it could miss a gap that needs orbitals or charges to order, or atoms to pair.", "The remaining notes are on the crystal's structure and ground state.", "r²SCAN can give a metal moments that are too large, or that the real one lacks, and can choose the wrong order.", "r²SCAN puts the magnetic metals Cr, Fe and Co too low in energy beside many of their compounds, so this crystal's energy above the hull may be too high."], "caution": "Some of these results are doubtful; see the notes after them.", "values": {"band_gap_eV": 0.0, "gap_of_one_spin_eV": 0.79}, "structure": {"cell": {"a": 4.225, "c": 8.534}, "sites": [["Co", "2a", 0, 0, 0], ["Co", "4d", 0, 0.5, 0.25], ["Fe", "2b", 0, 0, 0.5], ["N", "8i", 0.2443, 0.2443, 0.3787]], "relaxed_in": "r²SCAN", "starting_structure": "a calculated one from the Alexandria database"}, "ground_state": {"method": "r²SCAN", "program": "dft", "energy_above_hull_meV_per_atom": 129, "band_gap_eV": 0.0, "magnetic_order": "ferrimagnetic", "kind_of_order_is_decided_in_this_method": false}, "notes_on_the_results": {"notes": ["It is a half-metal in HSE06: the minority spin has a gap of 0.79 eV, with the Fermi level about 0.1 eV above the gap's lower edge.", "The moments change markedly in HSE06: one on Co is 2.06 μB, against 0.86 μB in r²SCAN.", "In r²SCAN it isn't a half-metal.", "The remaining notes are on the crystal's structure and ground state.", "The magnetic order is undecided, since the lowest states are too close to rank with confidence."]}, "run_times": {"this_property": ["HSE06 single point with band energies, 2 runs (8 atoms, 245 k-points, bands at 14 k-points, spin-polarised): 56 to 62 s each on 16 vCPUs (AMD EPYC).", "PBEsol+U single point, 4 runs (8 atoms, 32 k-points, spin-polarised): 6 to 13 s each on 4 vCPUs, summing to 35 s.", "PBEsol+U search for the lowest filling of the orbitals (8 atoms, 32 k-points, spin-polarised, light settings): 11 s on 4 vCPUs (AMD EPYC).", "Together these used 35 vCPU-minutes."]}}